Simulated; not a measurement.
{"formula": "C4H11ClSi", "space_group": "Pna2_1", "property": "band gap", "method": {"name": "HSE06, without phonons or spin–orbit coupling, but for the values that name the coupling", "program": "dft", "known_error": "In our tests on crystals of molecules or rare-gas atoms, HSE06's gap was 2 to 4.6 eV narrower than our G₀W₀'s and 3.8 narrower than one measured band gap, though 0.3 above one edge of absorption."}, "notes": ["HSE06's band edges were sought on its k-mesh, at points where the ground state's bands lie at or near their edges, and where its own levels pointed to a narrower gap. So a place that symmetry doesn't fix is usually taken from those bands, and is only rough.", "Coordinates of k are in the reciprocal axes of the conventional cell."], "structure": {"cell": {"a": 13.59, "b": 6.199, "c": 8.175}, "sites": [["Si", "4a", 0.1462, 0.1629, -0.0019], ["C", "4a", 0.0525, 0.2926, 0.1383], ["C", "4a", 0.1014, 0.2252, 0.7871], ["C", "4a", 0.15, 0.867, 0.0392], ["C", "4a", 0.2296, 0.7812, 0.5347], ["H", "4a", 0.0184, 0.7897, 0.6332], ["H", "4a", 0.0254, 0.1715, 0.7703], ["H", "4a", 0.0406, 0.4623, 0.1097], ["H", "4a", 0.08, 0.791, 0.0082], ["H", "4a", 0.1037, 0.3991, 0.7646], ["H", "4a", 0.1466, 0.1469, 0.694], ["H", "4a", 0.1664, 0.834, 0.1678], ["H", "4a", 0.1745, 0.6938, 0.4632], ["H", "4a", 0.2078, 0.7922, 0.9656], ["H", "4a", 0.2092, 0.768, 0.6637], ["H", "4a", 0.2262, 0.951, 0.4996], ["Cl", "4a", 0.0916, 0.2834, 0.35]], "relaxed_in": "r²SCAN+rVV10", "starting_structure": "a measured one from the Crystallography Open Database"}, "values": {"band_gap_eV": 6.82, "gap_type": "indirect", "valence_top_at": "Γ", "conduction_bottom_at": "zone-boundary point k = (0, 0, 0.5)", "least_direct_gap_eV": 6.86, "least_direct_gap_at": "near k = (0, 0, 0.45)", "band_gap_with_spin_orbit_eV": 6.81}, "ground_state": {"method": "r²SCAN+rVV10", "program": "dft", "energy_above_hull_meV_per_atom": 101, "band_gap_eV": 5.74, "magnetic_order": "none"}, "notes_on_the_results": {"notes": ["The gap with spin–orbit coupling is HSE06's, less the 0.01 eV that the coupling takes from the gap in r²SCAN on this structure.", "The remaining notes are on the crystal's structure and ground state.", "Its volume ends 7% smaller than in the measured structure from which it began. The calculation leaves out thermal and zero-point expansion."]}, "run_times": {"this_property": ["HSE06 single point with band energies (68 atoms, 8 k-points, bands at 1 k-point): 2.5 min on 16 vCPUs (Intel Xeon).", "r²SCAN single point, 2 runs (68 atoms): 10 s (18 k-points) and 18 s (60 k-points) on 16 vCPUs (Intel Xeon).", "r²SCAN single point with band energies, 3 runs (68 atoms, 18 k-points): from 23 s (bands at 12 k-points) to 87 s (bands at 62 k-points) on 16 vCPUs, summing to 3.2 min.", "r²SCAN+SOC single point with band energies (68 atoms, 18 k-points, with a search for the band edges): 36 min on 16 vCPUs (Intel Xeon).", "Together these used 11 vCPU-hours.", "Of these, the runs added for a study of the band edges with spin–orbit coupling used 11 vCPU-hours."]}}